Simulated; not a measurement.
{"formula": "AgCrSnS3", "space_group": "Cmcm", "property": "Bader charges", "method": {"name": "r²SCAN, with Bader's analysis of the density", "program": "our DFT code", "known_error": "In our tests on over 100 crystals, our DFT code's and VASP's mean charges of an element differed by 0.01 e in the median, and by about 0.3 e at most, in perchlorates, where our DFT code's match a calculation with all the electrons."}, "notes": ["A Bader charge is not an oxidation state: in a salt it's usually smaller, and in an alloy it also counts how the atoms share the space.", "Our own script averages the atoms' charges, and gives any maximum of the density on a bond between two like atoms of a non-metal or metalloid to those atoms.", "The values leave out spin–orbit coupling.", "The remaining notes are on the crystal's structure and ground state.", "r²SCAN can choose the wrong magnetic order, or give one to a crystal that really has none."], "caution": "The crystal's structure or ground state is in some doubt; see the notes after the results.", "structure": {"cell": {"a": 3.58, "b": 14.704, "c": 9.624}, "sites": [["Ag", "4c", 0, 0.3169, 0.25], ["Cr", "4a", 0, 0, 0], ["Sn", "4c", 0, 0.6626, 0.25], ["S", "4c", 0, 0.0376, 0.25], ["S", "8f", 0, 0.3903, 0.0219]], "relaxed_in": "r²SCAN", "starting_structure": "a calculated one from the Open Quantum Materials Database"}, "values": {"mean_charges_e": {"Ag": 0.27, "Cr": 1.42, "Sn": 1.1, "S": -0.93}, "mean_basin_volumes_Å3": {"Ag": 22.7, "Cr": 9.9, "Sn": 20.9, "S": 24.4}}, "ground_state": {"method": "r²SCAN", "program": "our DFT code", "energy_above_hull_meV_per_atom": 54, "magnetic_order": "antiferromagnetic"}, "notes_on_the_results": {"notes": ["The remaining notes are on the crystal's structure and ground state.", "In rougher runs, whose k-points may differ, another magnetic order lies only 3.5 meV per Cr above the one that is given, and has a gap in r²SCAN that is about 0.4 eV narrower.", "Without a U, the gap in r²SCAN of a compound with moments on an open d shell can be several times too narrow."]}, "run_times": {"this_property": ["Our DFT code, r²SCAN single point with Bader charges (12 atoms, 192 k-points, spin-polarised): 28 s on 16 vCPUs (AMD EPYC)."]}}